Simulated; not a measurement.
{"formula": "TiW", "space_group": "Pmmn", "property": "Bader charges", "method": {"name": "r²SCAN, with Bader's analysis of the density", "program": "our DFT code", "known_error": "In our tests on over 100 crystals, our DFT code's and VASP's mean charges of an element differed by 0.01 e in the median, and by about 0.3 e at most, in perchlorates, where our DFT code's match a calculation with all the electrons."}, "notes": ["Sites are numbered by element in the order of the structure's list, and are given only where an element's atoms differ by 0.05 e or more.", "A Bader charge is not an oxidation state: in a salt it's usually smaller, and in an alloy it also counts how the atoms share the space.", "Our own script averages the atoms' charges, and gives any maximum of the density on a bond between two like atoms of a non-metal or metalloid to those atoms.", "Electrons between the atoms, as in an electride, count as an atom's unless the density has a maximum there.", "The values leave out spin–orbit coupling."], "values": {"mean_charges_e": {"Ti": 1.04, "W": -1.04}, "charges_of_unlike_sites_e": {"Ti1": 1.21, "Ti2": 0.94, "Ti3": 1.01, "W1": -0.75, "W2": -2.0, "W3": -0.71}, "mean_basin_volumes_Å3": {"Ti": 11.2, "W": 21.2}}, "structure": {"origin_choice": 2, "cell": {"a": 4.503, "b": 6.365, "c": 9.03}, "sites": [["Ti", "2a", 0.25, 0.25, 0.1197], ["Ti", "2a", 0.25, 0.25, 0.6436], ["Ti", "4e", 0.25, 0.0017, 0.3816], ["W", "2b", 0.25, 0.75, 0.1205], ["W", "2b", 0.25, 0.75, 0.6386], ["W", "4e", 0.25, 0.5015, 0.8744]], "relaxed_in": "r²SCAN", "starting_structure": "a calculated one from the Open Quantum Materials Database"}, "ground_state": {"method": "r²SCAN", "program": "our DFT code", "energy_above_hull_meV_per_atom": 46, "magnetic_order": "none"}, "run_times": {"this_property": ["Our DFT code, r²SCAN single point with Bader charges (16 atoms, 320 k-points): 51 s on 16 vCPUs (Intel Xeon)."]}}